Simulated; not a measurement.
{"formula": "Sr2GaGeTe5", "space_group": "Cmc2_1", "property": "orbital make-up of the electronic states", "method": {"name": "r²SCAN+rVV10, with Löwdin's projections of the states", "program": "our DFT code", "known_error": "In our tests on 61 crystals, our DFT code and VASP agreed within 0.05 eV on a centre and 1 point on a share nine times in ten, but another choice of orbitals often changes a share by 10 to 60% of itself, and typically moves a centre by 0.1 eV, or by 0.3 for an early metal's d and 0.7 for a metal's p."}, "notes": ["Our DFT code projects the states on free atoms' orbitals, made orthogonal by Löwdin's method, and our own script averages over energy, so counts and shares are approximate.", "A shell's centre is the mean energy of the middle 80% of its filled states, over all its element's atoms, and its marks are the means around their 10% and 90% points. Its count includes its share of the bonds, so a formally empty shell has one too.", "Energies are from the Fermi level, and states are counted down to −17 eV. A shell may have gaps between its marks, so its centre is a mean and needn't be a level. Weight in a distant band can pull a mark far out, and the centre too.", "Densities of states are of both spins, and are converged to about 5%, except beside narrow peaks and in dips. Those at the Fermi level are averaged over about 0.1 eV, so beside a steep edge they take in its tail.", "The rest of the states lies in shells that aren't named, such as most elements' outer s, or in no orbital, as between the atoms. Most metals' empty p shells aren't projected on, so their neighbours' counts and shares take in part of that weight.", "The empty d shell of Sr is projected on for the shares, and not for the counts.", "The d shell of Sr is wide enough to take in part of the neighbours' states, so its weight at the Fermi level can be too high.", "These states are calculated without spin–orbit coupling, which would split Te 5p."], "values": {"filled_shells": {"Ga 4s": {"electrons_per_atom": 1.2, "centre_eV": -6.93, "lower_mark_eV": -11.6, "upper_mark_eV": -3.9}, "Ga 4p": {"electrons_per_atom": 1.9, "centre_eV": null, "lower_mark_eV": null, "upper_mark_eV": -1.4}, "Ge 4s": {"electrons_per_atom": 1.8, "centre_eV": -7.46, "lower_mark_eV": -11.6, "upper_mark_eV": -1.1}, "Ge 4p": {"electrons_per_atom": 2.2, "centre_eV": null, "lower_mark_eV": null, "upper_mark_eV": -1.3}, "Te 5s": {"electrons_per_atom": 1.8, "centre_eV": -10.71, "lower_mark_eV": -11.7, "upper_mark_eV": -7.5}, "Te 5p": {"electrons_per_atom": 4.7, "centre_eV": -2.08, "lower_mark_eV": -4.5, "upper_mark_eV": -0.7}}, "states_at_the_fermi_level_per_eV_per_atom": 0.34, "mean_states_per_eV_per_atom_in_ranges_from_the_fermi_level": {"−1.5 to 0 eV": 0.75, "−0.3 to 0 eV": 0.27, "0 to 0.3 eV": 0.27, "0 to 1.5 eV": 0.08}, "shares_at_the_fermi_level_percent": {"Te 5p": 69, "Ge 4s": 13, "Ge 4p": 5, "Sr 4d": 5, "Ga 4p": 2, "Te 5s": 1, "Ga 4s": 1, "the rest": 3}, "states_at_the_fermi_level_per_eV_per_atom_of_its_element": {"Sr 4d": 0.075, "Ga 4s": 0.039, "Ga 4p": 0.069, "Ge 4s": 0.39, "Ge 4p": 0.15, "Te 5s": 0.008, "Te 5p": 0.42}}, "structure": {"cell": {"a": 4.278, "b": 20.186, "c": 13.172}, "sites": [["Sr", "4a", 0, 0.11, 0], ["Sr", "4a", 0, 0.1234, 0.3777], ["Ga", "4a", 0, 0.4293, 0.2338], ["Ge", "4a", 0, 0.2264, 0.6556], ["Te", "4a", 0, 0.049, 0.6205], ["Te", "4a", 0, 0.2759, 0.0089], ["Te", "4a", 0, 0.3065, 0.3119], ["Te", "4a", 0, 0.3576, 0.6854], ["Te", "4a", 0, 0.4978, 0.4]], "relaxed_in": "r²SCAN+rVV10", "starting_structure": "a calculated one from the Alexandria database"}, "ground_state": {"method": "r²SCAN+rVV10", "program": "our DFT code", "energy_above_hull_meV_per_atom": 61, "magnetic_order": "none"}, "notes_on_the_results": {"notes": ["Part of Ga 4p lies far down, among the s bands, which pull its lower mark down to −11.0 eV, and can pull its centre too, which comes out at −4.81 eV, so neither is given as a value.", "Part of Ge 4p lies far down, among the s bands, which pull its lower mark down to −10.6 eV, and can pull its centre too, which comes out at −3.75 eV, so neither is given as a value.", "Within 1.5 eV of the Fermi level the density of states, per eV and atom and averaged over about 0.1 eV, is highest (1.12) at −1.00 eV. Unaveraged, it is under 0.002, as in a gap or a very light band, from about +0.63 to +1.18 eV."]}, "run_times": {"this_property": ["Our DFT code, r²SCAN+rVV10 single point with density of states, 2 runs (18 atoms, 243 k-points, 1,280-point k-mesh for the density of states): 6.3 to 6.8 min each on 16 vCPUs (Intel Xeon).", "Of these, the runs added for the analysis of the shells (methods run: r²SCAN+rVV10) used 1.8 vCPU-hours.", "Of these, the runs added for the analysis of the Fermi level (methods run: r²SCAN+rVV10) used 1.7 vCPU-hours.", "A calculation may also rest on runs that weren't added for it."]}}